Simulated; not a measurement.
{"material": "amorphous In₅₃Zn₄₇ oxide", "family": "amorphous oxide semiconductors", "design": {"base": "In", "second": "Zn", "second_percent": 47, "third": null, "third_percent": 0, "fourth": null, "fourth_percent": 0}, "nominal_atomic_percent": {"In": 23.4, "O": 55.85, "Zn": 20.75}, "method": "One cell of this glass, which learned potentials quenched from the melt and DFT then relaxed. One cell's values scatter about the glass's. Springs kept the hot anions from pairing. So fast a quench leaves more disorder than a real glass has, and the composition may really crystallise or unmix. VASP then calculated the cells in r²SCAN+rVV10 at one k-point, without spin. A cell counts as relaxed if no force is over 0.15 eV/Å. A learned potential proposes how the ions follow a strain or a field, and directions in which it slides are pinned. That can leave one cell's modulus a fifth too high. The moduli are Voigt's averages, an upper bound. Neighbours are counted within 1.32 times the cation's usual distance to its three nearest anions, and their means are over the cations. The mean bond length averages each kind of bond's median. The formation energy is from the elements' crystals and molecules, whose runs had their own cutoff and k-meshes, with no correction. The electrons' responses are plain r²SCAN's. ε∞ is from our DFT code, by perturbation theory on a 3×3×3 mesh, with the cells as VASP had relaxed them. The ions' part of κ is VASP's, with Born charges from a finite field at one k-point. The spectrum is VASP's, of independent electrons on a 3×3×3 mesh, with the empty bands raised by HSE06's shift. Tauc's line is fitted where α is 30,000 to 200,000 per cm, and no gap is given where it ends well below the cells' lowest transitions. The index is at 633 nm, from our DFT code's ε∞, with that spectrum's dispersion.", "check_against_measurements": {"summary": "Against measurements on dense films and bulk glasses of oxides and oxynitrides, this method's mean error, and its root-mean-square error in a change, were: density 1% low and 5% (45 cases); Young's modulus 18% low and 21% (29 cases); index 1% high and 3% (34 cases); dielectric constant κ 3% low and 37% (76 cases); Tauc gap 13% low and 23% (31 cases, and 1 with no value). Over amorphous materials of all sorts, they were 1% high and 2% for 50 bond lengths, and 1% high and 13% for 53 coordination numbers. No formation energy or thermal conductivity was compared. Those cases had ε∞ from VASP's finite field at one k-point, so the index and κ with our DFT code's ε∞ haven't been compared with measurements.", "properties": {"density": {"bar": "met", "least_change_taken_as_resolved": "12%"}, "Young's modulus": {"bar": "missed, with an error in a change of 21% (23% among films), against a bar of 11% and 64% for predicting no change", "least_change_taken_as_resolved": "26%"}, "refractive index": {"bar": "missed, with an error in a change of 4.1% among films, against a bar of 3.5% and 19% for predicting no change", "least_change_taken_as_resolved": "7%"}, "dielectric constant κ": {"bar": "missed, with an error in a change of 37% (45% among films), against a bar of 15% and 90% for predicting no change", "least_change_taken_as_resolved": "57%"}, "mean bond length": {"bar": "missed, with an error in a change of 2.7% among films, against a bar of 2% and 22% for predicting no change", "least_change_taken_as_resolved": "4%"}, "mean coordination number": {"bar": "missed, with an error in a change of 13% (15% among films), against a bar of 10% and 69% for predicting no change", "least_change_taken_as_resolved": "17%"}}}, "atoms_in_the_cell": {"In": 24, "O": 58, "Zn": 22}, "density_g_per_cm3": 6.371, "youngs_modulus_gpa": 104.655, "mean_coordination": 4.848, "mean_bond_length_angstrom": 2.081, "formation_energy_ev_per_atom": -1.671, "static_dielectric_constant": 16.129, "refractive_index": 2.254, "bulk_modulus_gpa": 110.371, "shear_modulus_gpa": 38.993, "electronic_dielectric_constant": 4.619, "hse06_gap_between_levels_at_gamma_ev": 1.851, "failures": [], "structure_from_the_learned_potential": {"cubic_cell_side_angstrom": 11.023, "positions_angstrom": {"In": [[9.409, 8.126, 2.718], [3.74, 7.364, 5.666], [6.069, 8.46, 2.853], [6.187, 10.08, 6.407], [1.12, 8.66, 7.955], [7.834, 7.709, 0.058], [0.791, 1.159, 1.441], [5.502, 1.85, 4.201], [1.689, 4.553, 3.025], [8.969, 8.07, 8.094], [0.104, 0.75, 7.493], [9.593, 2.758, 3.952], [3.186, 5.58, 8.431], [0.594, 6.804, 5.397], [5.691, 4.347, 6.672], [5.315, 5.325, 0.664], [3.933, 8.098, 10.996], [4.334, 0.239, 1.023], [8.866, 0.075, 1.801], [6.782, 10.659, 9.954], [2.05, 9.016, 2.724], [7.211, 2.74, 1.293], [8.057, 1.693, 7.269], [10.886, 9.978, 4.949]], "O": [[3.301, 3.093, 10.58], [7.013, 0.037, 7.996], [10.618, 10.455, 0.699], [3.563, 1.233, 5.183], [5.275, 6.946, 4.289], [6.327, 9.95, 4.298], [9.581, 4.753, 3.333], [9.439, 4.371, 8.681], [2.181, 2.533, 2.353], [8.451, 9.297, 9.759], [7.644, 1.77, 3.26], [9.289, 10.079, 3.59], [5.104, 0.825, 10.253], [1.819, 8.109, 0.869], [1.225, 2.472, 7.38], [6.132, 3.728, 10.678], [9.502, 1.339, 8.806], [2.369, 0.201, 0.39], [0.739, 5.092, 1.228], [1.321, 10.324, 6.429], [8.769, 3.821, 0.259], [10.713, 7.456, 9.185], [2.118, 7.016, 7.038], [10.687, 5.391, 6.543], [7.394, 5.255, 5.697], [2.643, 8.869, 9.456], [3.73, 4.92, 2.048], [7.163, 8.219, 7.004], [4.312, 9.323, 6.816], [10.44, 8.308, 6.494], [2.232, 5.92, 4.468], [6.886, 3.326, 8.041], [7.785, 0.924, 0.277], [2.952, 8.87, 4.508], [1.237, 10.92, 3.346], [6.673, 1.12, 5.721], [0.235, 8.124, 3.731], [7.544, 6.577, 9.326], [6.525, 4.543, 2.372], [7.818, 7.269, 3.678], [5.929, 7.273, 1.033], [10.036, 1.803, 2.199], [4.374, 6.289, 10.025], [7.762, 9.204, 1.574], [3.203, 0.779, 8.302], [4.014, 3.679, 7.857], [1.471, 5.473, 9.592], [4.867, 6.292, 7.202], [9.617, 6.949, 0.98], [0.342, 10.316, 9.008], [4.919, 3.728, 4.86], [9.3, 2.939, 6.012], [0.62, 2.295, 10.588], [5.417, 9.003, 9.66], [5.116, 1.809, 2.125], [9.581, 0.263, 6.029], [4.241, 9.333, 1.776], [0.726, 3.105, 4.422]], "Zn": [[5.874, 7.383, 8.548], [7.984, 0.135, 4.564], [1.987, 1.618, 4.102], [3.771, 3.049, 1.41], [6.971, 7.146, 5.449], [0.505, 6.819, 0.064], [4.941, 2.687, 9.445], [3.122, 10.418, 5.658], [7.674, 4.519, 9.588], [9.797, 4.921, 1.425], [0.278, 3.596, 6.235], [10.901, 5.6, 8.523], [4.918, 5.142, 3.584], [9.897, 2.873, 9.951], [3.964, 10.11, 8.659], [1.267, 9.718, 10.711], [1.575, 3.999, 10.841], [8.812, 4.655, 6.827], [7.781, 5.289, 3.652], [9.742, 10.789, 9.986], [2.272, 1.512, 9.774], [3.121, 2.147, 6.946]]}}, "structure_relaxed_by_dft": {"cubic_cell_side_angstrom": 11.011, "positions_angstrom": {"In": [[9.4, 8.121, 2.707], [3.725, 7.35, 5.658], [6.053, 8.451, 2.85], [6.173, 10.073, 6.406], [1.114, 8.647, 7.942], [7.813, 7.709, 0.055], [0.791, 1.147, 1.437], [5.509, 1.856, 4.187], [1.687, 4.539, 3.028], [8.958, 8.057, 8.09], [0.115, 0.756, 7.495], [9.59, 2.755, 3.951], [3.179, 5.568, 8.42], [0.583, 6.79, 5.386], [5.685, 4.343, 6.668], [5.293, 5.321, 0.663], [3.92, 8.088, 10.981], [4.319, 0.23, 1.024], [8.845, 0.085, 1.811], [6.775, 10.652, 9.949], [2.048, 8.995, 2.72], [7.189, 2.737, 1.28], [8.052, 1.697, 7.26], [10.876, 9.964, 4.945]], "O": [[3.307, 3.093, 10.565], [7.012, 0.037, 7.992], [10.601, 10.43, 0.716], [3.58, 1.228, 5.162], [5.263, 6.949, 4.28], [6.322, 9.932, 4.304], [9.581, 4.753, 3.34], [9.424, 4.361, 8.672], [2.178, 2.526, 2.342], [8.437, 9.287, 9.748], [7.638, 1.76, 3.244], [9.283, 10.064, 3.589], [5.111, 0.834, 10.259], [1.822, 8.085, 0.869], [1.245, 2.466, 7.374], [6.119, 3.732, 10.664], [9.494, 1.343, 8.793], [2.364, 0.192, 0.381], [0.738, 5.096, 1.234], [1.324, 10.315, 6.423], [8.755, 3.814, 0.27], [10.703, 7.449, 9.179], [2.106, 7.001, 7.03], [10.671, 5.387, 6.539], [7.377, 5.255, 5.693], [2.638, 8.848, 9.435], [3.711, 4.917, 2.046], [7.16, 8.22, 6.996], [4.306, 9.295, 6.813], [10.42, 8.302, 6.486], [2.235, 5.912, 4.466], [6.863, 3.312, 8.042], [7.805, 0.937, 0.254], [2.945, 8.858, 4.506], [1.236, 10.902, 3.34], [6.66, 1.133, 5.721], [0.238, 8.11, 3.723], [7.538, 6.575, 9.304], [6.51, 4.528, 2.368], [7.811, 7.26, 3.665], [5.92, 7.261, 1.035], [10.036, 1.797, 2.208], [4.362, 6.281, 10.011], [7.728, 9.214, 1.568], [3.218, 0.782, 8.29], [4.01, 3.674, 7.838], [1.471, 5.454, 9.577], [4.856, 6.282, 7.189], [9.594, 6.944, 0.969], [0.332, 10.301, 8.999], [4.91, 3.724, 4.856], [9.29, 2.943, 6.004], [0.622, 2.286, 10.578], [5.407, 9.002, 9.661], [5.121, 1.799, 2.117], [9.578, 0.273, 6.022], [4.231, 9.314, 1.782], [0.735, 3.097, 4.425]], "Zn": [[5.862, 7.387, 8.522], [7.978, 0.133, 4.571], [1.994, 1.609, 4.095], [3.776, 3.036, 1.409], [6.963, 7.153, 5.435], [0.504, 6.81, 0.045], [4.952, 2.68, 9.417], [3.125, 10.408, 5.651], [7.662, 4.522, 9.581], [9.785, 4.929, 1.422], [0.28, 3.592, 6.239], [10.885, 5.588, 8.519], [4.91, 5.146, 3.582], [9.876, 2.864, 9.96], [3.957, 10.093, 8.644], [1.253, 9.695, 10.696], [1.581, 3.995, 10.844], [8.8, 4.663, 6.818], [7.769, 5.281, 3.646], [9.72, 10.783, 9.986], [2.275, 1.522, 9.753], [3.137, 2.144, 6.918]]}}, "run_times": ["melt and quench on the learned potential PET-MAD-S 1.6, 2 runs (102 atoms): 9,605 to 13,929 s each on 4 vCPUs (AMD EPYC).", "r²SCAN response to a field in our DFT code, 4 runs (102 to 104 atoms): 31 to 33 s each on one H100."]}